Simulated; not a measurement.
{"formula": "MgCo4P12O36", "space_group": "P1", "property": "orbital make-up of the electronic states", "method": {"name": "r²SCAN+U (U = 2.3 eV on Co), with Löwdin's projections of the states", "program": "our DFT code", "known_error": "In our tests on eleven compounds of Cr to Ni, VASP's U, which acts on other orbitals than our DFT code's, gave the d states 1 to 9 points more of the valence edge, in one made the lowest empty state another band's, and moved the d states' centre up by up to 0.4 eV and the anion's p down by up to 0.6 in the five where those were compared, while another choice of orbitals often changes a share by 10 to 60% of itself."}, "notes": ["Our DFT code projects the states on free atoms' orbitals, made orthogonal by Löwdin's method, and our own script averages over energy, so counts and shares are approximate.", "A shell's centre is the mean energy of the middle 80% of its filled states, over all its element's atoms, and its marks are the means around their 10% and 90% points. Its count includes its share of the bonds, so a formally empty shell has one too.", "Energies are from the Fermi level, and states are counted down to −12 eV. A shell may have gaps between its marks, so its centre is a mean and needn't be a level. Weight in a distant band can pull a mark far out, and the centre too.", "The U lowers the filled states of the shell that it acts on and raises the empty ones, so these figures depend on its size.", "Densities of states are of both spins, and are converged to about 5%, except beside narrow peaks and in dips. Those at the Fermi level are averaged over about 0.1 eV, so beside a steep edge they take in its tail.", "The rest of the states lies in shells that aren't named, such as most elements' outer s, or in no orbital, as between the atoms. Most metals' empty p shells aren't projected on, so their neighbours' counts and shares take in part of that weight.", "The remaining notes are on the crystal's structure and ground state.", "r²SCAN+U can choose the wrong magnetic order, or give one to a crystal that really has none."], "caution": "Some of these results are doubtful; see the notes after them.", "structure": {"cell": {"a": 8.391, "b": 8.488, "c": 8.612, "alpha": 91.27, "beta": 90.38, "gamma": 90.24}, "sites": [["Mg", "1a", 0.0011, -0.0003, -0.0001], ["Co", "1a", 0.0228, 0.282, 0.7609], ["Co", "1a", 0.293, 0.7637, 0.9607], ["Co", "1a", 0.5223, 0.4915, 0.4658], ["Co", "1a", 0.7712, 0.9868, 0.2733], ["P", "1a", 0.1209, 0.8081, 0.2953], ["P", "1a", 0.184, 0.3157, 0.4297], ["P", "1a", 0.3352, 0.1471, 0.9246], ["P", "1a", 0.3536, 0.8283, 0.5591], ["P", "1a", 0.4478, 0.4394, 0.0644], ["P", "1a", 0.4648, 0.1205, 0.421], ["P", "1a", 0.6212, 0.949, 0.9188], ["P", "1a", 0.6844, 0.4563, 0.8052], ["P", "1a", 0.8295, 0.6178, 0.2932], ["P", "1a", 0.856, 0.9353, 0.6642], ["P", "1a", 0.9454, 0.3163, 0.1763], ["P", "1a", 0.9661, 0.6546, 0.8093], ["O", "1a", 0.0044, 0.67, 0.3499], ["O", "1a", 0.0204, 0.9404, 0.2324], ["O", "1a", 0.0352, 0.7609, 0.9361], ["O", "1a", 0.0608, 0.5162, 0.7605], ["O", "1a", 0.0566, 0.2626, 0.5354], ["O", "1a", 0.1058, 0.3601, 0.2682], ["O", "1a", 0.1935, 0.8585, 0.4592], ["O", "1a", 0.2446, 0.0093, 0.9884], ["O", "1a", 0.2475, 0.7491, 0.1908], ["O", "1a", 0.2566, 0.2295, 0.7942], ["O", "1a", 0.2885, 0.1688, 0.3723], ["O", "1a", 0.2908, 0.4479, 0.4819], ["O", "1a", 0.3037, 0.7992, 0.7208], ["O", "1a", 0.336, 0.5383, 0.9747], ["O", "1a", 0.3741, 0.2643, 0.0652], ["O", "1a", 0.432, 1.0015, 0.558], ["O", "1a", 0.4626, 0.7181, 0.4743], ["O", "1a", 0.4951, 0.4766, 0.2269], ["O", "1a", 0.5092, 0.0938, 0.8752], ["O", "1a", 0.5233, 0.8163, 0.9721], ["O", "1a", 0.5381, 0.0356, 0.2867], ["O", "1a", 0.5491, 0.2627, 0.4882], ["O", "1a", 0.5605, 0.5117, 0.6949], ["O", "1a", 0.6068, 0.4114, 0.9657], ["O", "1a", 0.6913, 0.9089, 0.7516], ["O", "1a", 0.7486, 0.7525, 0.2207], ["O", "1a", 0.7503, 0.5391, 0.427], ["O", "1a", 0.7573, 0.0029, 0.0213], ["O", "1a", 0.7924, 0.6046, 0.8619], ["O", "1a", 0.7912, 0.3241, 0.7575], ["O", "1a", 0.8219, 0.9754, 0.5028], ["O", "1a", 0.8372, 0.2148, 0.2654], ["O", "1a", 0.8717, 0.4882, 0.1598], ["O", "1a", 0.9296, 0.762, 0.6638], ["O", "1a", 0.9617, 0.0397, 0.7657], ["O", "1a", 0.9953, 0.2524, 0.0191]], "relaxed_in": "r²SCAN+U (U = 2.3 eV on Co)", "starting_structure": "a calculated one from the Materials Project"}, "values": {"filled_shells": {"Co 3d": {"electrons_per_atom": 6.9, "centre_eV": -3.97, "lower_mark_eV": -7.4, "upper_mark_eV": -0.8}, "P 3p": {"electrons_per_atom": 1.1, "centre_eV": -6.58, "lower_mark_eV": -10.3, "upper_mark_eV": -2.8}, "O 2p": {"electrons_per_atom": 5.0, "centre_eV": -3.99, "lower_mark_eV": -7.9, "upper_mark_eV": -1.6}}, "states_at_the_fermi_level_per_eV_per_atom": 0.27, "mean_states_per_eV_per_atom_in_ranges_from_the_fermi_level": {"−1.5 to 0 eV": 0.26, "−0.3 to 0 eV": 0.13, "0 to 0.3 eV": 0.059, "0 to 1.5 eV": 0.037}, "shares_at_the_fermi_level_percent": {"Co 3d": 76, "O 2p": 22, "P 3p": 1, "the rest": 1}, "states_at_the_fermi_level_per_eV_per_atom_of_its_element": {"Co 3d": 2.7, "P 3p": 0.013, "O 2p": 0.085}}, "ground_state": {"method": "r²SCAN+U", "program": "our DFT code", "energy_above_hull_meV_per_atom": 23, "magnetic_order": "ferromagnetic", "kind_of_order_is_decided_in_this_method": false}, "notes_on_the_results": {"notes": ["What a shell has below the lowest energy that is counted, as in the 2s bands of N, O and F, is left out, so its count can be short. That limit may run through a band here, so the marks and centres of P 3p may depend on it.", "Within 1.5 eV of the Fermi level the density of states, per eV and atom and averaged over about 0.1 eV, is highest (0.70) at the lower end of that range. Within 1.5 eV of the Fermi level it is lowest (0.000) at +1.40 eV.", "The remaining notes are on the crystal's structure and ground state.", "The magnetic order is undecided, since the lowest states are too close to rank with confidence.", "The electrons with a U may settle in several states, and this is the lowest that a search found in this cell.", "The ground state's Fermi level lies less than 0.1 eV above a gap of about 0.5 eV, with 2 electrons between them for every 53 atoms, and less than 0.1 eV below a gap of about 0.6 eV, with 1 hole between them for every 53 atoms.", "The crystal comes out as a metal with its U, which suits insulators: a U favours moments, and an order of charges or orbitals that would open a gap can be missed."]}, "run_times": {"this_property": ["Our DFT code, r²SCAN+U single point with density of states (53 atoms, 100 k-points, 8×8×8 k-mesh for the density of states, spin-polarised): 38 min on 16 vCPUs (AMD EPYC)."]}}